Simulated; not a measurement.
{"formula": "KBiS2", "space_group": "R-3m", "property": "point defect", "of": {"defect": "Sn on Bi's site"}, "method": {"name": "HSE06 supercell at one k-point, with the atoms held where r²SCAN+rVV10 left them after a search in PBEsol, and corrected for its size", "program": "VASP 6.6.1, with our DFT code for the band gap and the permittivities, and pydefect 0.10.1 for the correction"}, "notes": ["Charges from +1 to −1 were calculated, in a supercell of 48 atoms whose images lie 11.3 Å apart. There, at one mean-value k-point, away from Γ, VASP relaxed nine defect structures with PBEsol, and then, with r²SCAN+rVV10, the best at each charge that the defect held. A relaxation stops, often at its first step in the second functional, once it is predicted to gain under 4 meV more in the first or 8 meV in the second, and that gain is counted. One that runs out of steps may have up to 50 meV left. The size correction (after Kumagai and Oba) uses a static permittivity of 8 to 60 by axis.", "Only the nearest neighbours are listed, so longer bonds may be left out.", "The remaining notes are on the crystal's structure and ground state.", "Without spin–orbit coupling, the gap in r²SCAN+rVV10 of a compound of Pb, Bi or Po can be far wider than the real one, as it is in PbTe and Bi₂Te₃.", "With spin–orbit coupling a gap in r²SCAN+rVV10 is usually too narrow, so it needn't be nearer the real one than the gap without."], "caution": "Some of these results are doubtful; see the notes after them.", "structure": {"cell": {"a": 4.105, "c": 22.032}, "sites": [["K", "3a", 0, 0, 0], ["Bi", "3b", 0, 0, 0.5], ["S", "6c", 0, 0, 0.2382]], "relaxed_in": "r²SCAN+rVV10", "starting_structure": "a measured one from the Crystallography Open Database"}, "values": {"host_band_gap_eV": 2.14, "stable_charges": null, "transition_levels": [{"charges": "+1/-1", "above_valence_band_eV": null, "below_conduction_band_eV": null}]}, "ground_state": {"method": "r²SCAN+rVV10", "program": "our DFT code", "energy_above_hull_meV_per_atom": 0, "magnetic_order": "none"}, "notes_on_the_results": {"notes": ["VASP then ran HSE06 on four of the defect's structures and on the perfect cell, with the atoms held. Those are the states that were stable in r²SCAN or might become so, and the hybrid hasn't tested any other charge. The valence-band top is the perfect cell's highest level, moved by r²SCAN's step from its k-point to the true top, and the gap of 2.1 eV is HSE06's by our DFT code. These values leave out spin–orbit coupling, which narrows the ground state's gap by 0.55 eV.", "As the Fermi level rises through the gap, the defect's charge seems to go from +1 to −1. (+1/−1) isn't settled: at a charge of 0, the study in r²SCAN, with self-interaction taken out, traps its electron, and the hybrid binds it less than that study does, and by under 0.6 eV if at all, on a structure from that study. Whatever that state's energy, the charges +1 and −1 cross 1.64 eV above the valence-band top and 0.50 eV below the conduction-band bottom, so the donor level is at least that deep. The charge of −1 may not be stable at all, since the state at a charge of 0 may lie lower.", "Counting from the valence-band top, the study from r²SCAN+rVV10's energies, in the same gap, has (+1/0) at 1.48 eV; (0/−1) unsettled at 1.70 eV. That study's energy at a charge of 0 isn't plain r²SCAN's, whose self-interaction tends to spread a carrier. The trapped electron's energy is taken from its orbital, as calculated in the same structure without that carrier. Not all of that study's levels are settled.", "At a charge of −1, it has 6 S at 2.89 to 2.93 Å, where Bi had 6 S at 2.85 Å. At a charge of +1, it has 6 S at 2.62 Å, where Bi had 6 S at 2.85 Å.", "With self-interaction taken out, the study in r²SCAN traps an electron 0.66 eV from the conduction-band bottom, at a charge of 0. Methods can differ by half an eV or more on such a carrier, even on one structure.", "These further numbers aren't settled. A state at a charge of 0 isn't counted, since a carrier is bound less than in r²SCAN with its self-interaction taken out. If it is counted, then by HSE06's own states, at +1, 0 and −1, the metastable (+1/0) lies 0.29 eV below the conduction-band bottom.", "The remaining notes are on the crystal's structure and ground state.", "Learned potentials relaxed some other structures of this formula and put them higher, and DFT didn't calculate them, so one may still be lower."], "on_the_method": {"known_error": "Twenty donors' levels were 0.13 eV from measured ones on average, but the eight deeper than 0.1 eV were 0.3 off and the worst 1.2."}}, "run_times": {"this_property": ["Our DFT code, r²SCAN single point, 2 runs (4 atoms): 4 s (100 k-points) and 6 s (392 k-points) on 4 vCPUs (AMD EPYC).", "Our DFT code, r²SCAN single point with band energies, 4 runs (4 atoms, 100 k-points): from 4 s (bands at 15 k-points) to 7 s (bands at 69 k-points) on 4 vCPUs (AMD EPYC), summing to 22 s.", "Our DFT code, HSE06 single point with band energies (4 atoms, 100 k-points, bands at 5 k-points): 34 s on 16 vCPUs (AMD EPYC).", "Our DFT code, r²SCAN single point with band energies (4 atoms, 196 k-points, bands at 4 k-points): 7 s on 4 vCPUs (AMD EPYC).", "Our DFT code, r²SCAN DFPT Γ-point phonons, permittivity and Born charges with their ground state (4 atoms, 196 k-points, further k-points of its own for the field's response): 22 s on 4 vCPUs (AMD EPYC).", "Our DFT code, r²SCAN DFPT Γ-point phonons with their ground state (4 atoms, 578 k-points): 13 s on 16 vCPUs (AMD EPYC).", "pydefect, finite-size charge corrections, 16 runs: 2 to 4 s each on 4 vCPUs, summing to 39 s.", "Its runs, timed or not, include those on the perfect crystal, and the semilocal search for the defect's structures."]}}